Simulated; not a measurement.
{"formula": "CeCm(PO4)2", "space_group": "I-4m2", "property": "magnetic ground state among collinear orders", "method": {"name": "r²SCAN+U (U = 1 eV on Ce)", "program": "dft", "known_error": "On oxides and halides of Ce and uranium we have tested it on only two measured magnets, which are too few to give its error."}, "notes": ["The moments are spins alone, and a site's is that within a sphere whose radius is about 0.4 of its atom's shortest bond.", "The values with spin–orbit coupling rest on a further run, with no atom moved and the spins started along c. All the others leave it out. A small change in Ce's spin doesn't show that the coupling matters little.", "Nearly all the compounds of Cm from which the hull is built are copies of like elements' compounds, so a missing competing phase is likelier than usual.", "In our tests on UO₂, CeO₂ and CeF₃, the gap in r²SCAN+U was about 1 to 3 eV too narrow (against the measured gaps in Chen and Kaltsoyannis, J. Phys. Chem. C 126, 11426, 2022; Lukens et al., Chemical Science, 2023; and Itoh et al., Journal of Luminescence, 2009)."], "caution": "Some of these results are doubtful; see the notes after them.", "structure": {"cell": {"a": 7.124, "c": 6.248}, "sites": [["Ce", "2a", 0, 0, 0], ["Cm", "2c", 0, 0.5, 0.25], ["P", "2b", 0, 0, 0.5], ["P", "2d", 0, 0.5, 0.75], ["O", "8i", 0.1718, 0, 0.6508], ["O", "8i", 0.3301, 0, 0.0967]], "relaxed_in": "r²SCAN+U (U = 1 eV on Ce)", "starting_structure": "a guess, made by putting other elements into another crystal's structure, with its cell estimated from like compounds, by learned potentials and a fit to DFT's volumes"}, "values": {"magnetic_order": "ferrimagnetic", "kind_of_order_is_decided_in_this_method": false, "net_moment_μB_per_formula_unit": 6.0, "magnetisation_T": 0.44, "site_moments_μB": {"Ce": -0.95, "Cm": 6.5}, "with_spin_orbit": {"sizes_of_spin_moments_μB": {"Ce": 0.94, "Cm": 6.33}, "net_spin_moment_μB_per_formula_unit": 5.84}, "without_it_on_the_same_k_points": {"sizes_of_spin_moments_μB": {"Ce": 0.95, "Cm": 6.5}, "net_spin_moment_μB_per_formula_unit": 6.0}, "list_of_orders": [{"order": "the ground state's order (spins opposed in none of the Cm–Cm pairs at 5.93 Å, none at 6.25 Å and all of the Ce–Cm pairs at 3.89 Å)", "energy_meV_per_magnetic_atom": -0.5}, {"order": "spins opposed in half of the Cm–Cm pairs at 5.93 Å, all at 6.25 Å and 3/4 of the Ce–Cm pairs at 3.89 Å", "energy_meV_per_magnetic_atom": -0.5}, {"order": "spins opposed in half of the Cm–Cm pairs at 5.93 Å, all at 6.25 Å and half of the Ce–Cm pairs at 3.89 Å", "energy_meV_per_magnetic_atom": -0.3}, {"order": "spins opposed in all of the Cm–Cm pairs at 5.93 Å, none at 6.25 Å and half of the Ce–Cm pairs at 3.89 Å", "energy_meV_per_magnetic_atom": -0.3}, {"order": "parallel spins", "energy_meV_per_magnetic_atom": 0}]}, "ground_state": {"method": "r²SCAN+U", "program": "dft", "energy_above_hull_meV_per_atom": 24}, "notes_on_the_results": {"notes": ["By their coarse meshes of k-points, the list's energies can be several meV off.", "The lowest orders that were compared lie within 1 meV per magnetic atom of each other, so in this method the crystal would order only below about 10 K, if at all, unless other pairs of spins couple more strongly.", "The magnetic order is undecided, since the lowest states are too close to rank with confidence. One of them has opposed spins and no net moment, and the values are for another. Spins are opposed in all of the Ce–Cm pairs at 3.89 Å.", "This is the lowest state found from seven collinear starts. The list's distances and energies, per Ce or Cm atom, are from rougher runs with fewer k-points, on the structure relaxed from parallel spins. With the full k-points, and relaxed only where that promised a gain, this state lies 0.5 meV per Ce or Cm atom below parallel spins. Relaxing this order promised next to no gain, so its structure is the one to which the parallel start relaxed. The gap depends on the order: in r²SCAN+U and on the same k-points, another state, with opposed spins and no net moment, has a gap that is 0.06 eV wider. The list leaves out further states, from −0.3 up.", "The electrons with a U may settle in several states, and this is the lowest that a search found in this cell. The moment on Ce is the spin alone, without the orbital moment, which opposes the spin and is usually larger. A run that starts from free atoms' orbitals, with high parallel spins, ends instead in a metal. Before DFT's relaxation, which may have begun from a structure that a learned potential had relaxed, that lies 46 meV per atom above the lowest state that a search of the orbitals finds."]}}